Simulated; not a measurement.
{"formula": "Sn2TeI2", "space_group": "R-3m", "property": "one free layer's structure and bands, and the energy to peel it off the crystal", "method": {"name": "r²SCAN+rVV10, with HSE06 for the gap that is marked so", "program": "dft", "known_error": "In our tests its exfoliation energies lay within the wide scatter of measurements for three crystals and 35% under the one measurement for a fourth, the gaps of 11 monolayers were on average a fifth narrower than tunnelling spectra give on a substrate (which itself narrows them), and the ionisation energies of three dichalcogenides were within 0.15 eV of the usual values on a substrate, so that with the narrow gaps their affinities came out 0.4 to 0.6 eV too large, while wide-gap BN's ionisation energy was 1.5 eV too small. Those tests were all without HSE06."}, "notes": ["The layer's other figures leave out spin–orbit coupling.", "The shortest contact between the crystal's layers is I–I.", "The layer was relaxed with about 14 Å of vacuum between its images, keeping its symmetry, and wasn't tested for distortions or unstable vibrations. Its cell is converged to about 0.3% by its stress, with any steps made between relaxations in fixed cells.", "The space group and the ground state are the bulk crystal's, as are the sizes of the errors in the later notes, though their warnings about the method hold for the layer too.", "The remaining notes are on the crystal's structure and ground state.", "With spin–orbit coupling a gap in r²SCAN+rVV10 is usually too narrow, so it needn't be nearer the real one than the gap without."], "caution": "Some of these results are doubtful; see the notes after them.", "values": {"exfoliation_energy_meV_per_Å2": 13.2, "exfoliation_energy_meV_per_atom": 46, "layer_band_gap_eV": 1.3, "layer_gap_is_direct": true, "layer_valence_top_at": "Γ", "layer_conduction_bottom_at": "Γ", "layer_band_gap_hse06_eV": 1.51, "layer_band_gap_with_spin_orbit_eV": 1.1, "layer_ionisation_energy_eV": 5.42, "layer_electron_affinity_eV": 4.12, "layer_magnetic_order": "none", "layer_thickness_between_outermost_nuclei_Å": 7.41, "layer_strain_when_freed_percent": 0.0, "layer_spacing_in_the_crystal_Å": 10.69, "shortest_contact_between_layers_Å": 4.18}, "structure": {"free_layer": {"layer_group_in_its_standard_setting": "p-3m1", "cell": {"a": 4.474, "b": 4.474, "gamma": 120.0}, "columns": ["element", "x", "y", "height_Å"], "atoms": [["Sn", 0.6667, 0.3333, -1.843], ["Sn", 0.3333, 0.6667, 1.843], ["Te", 0.0, 0.0, 0.0], ["I", 0.3333, 0.6667, -3.707], ["I", 0.6667, 0.3333, 3.707]], "relaxed_in": "r²SCAN+rVV10"}, "bulk_crystal": {"cell": {"a": 4.474, "c": 32.076}, "sites": [["Sn", "6c", 0, 0, 0.3907], ["Te", "3a", 0, 0, 0], ["I", "6c", 0, 0, 0.2178]], "relaxed_in": "r²SCAN+rVV10", "starting_structure": "a calculated one, made by putting other elements into a structure from the Materials Project or the Crystallography Open Database and relaxing it with the learned potential PET-OMat"}}, "ground_state": {"method": "r²SCAN+rVV10", "program": "dft", "energy_above_hull_meV_per_atom": 13, "magnetic_order": "none"}, "notes_on_the_results": {"notes": ["Where the edges lie is less sure than the gap, since other valleys may come close.", "In HSE06, by the DFT code, at the same positions and without spin–orbit coupling, the layer's gap is 1.51 eV, direct or nearly so. The crystal's gap in HSE06 is 1.24 eV.", "In the DFT code's r²SCAN+rVV10, the layer's gap is 1.10 eV with spin–orbit coupling and 1.30 eV without.", "The remaining notes are on the crystal's structure and ground state.", "At its size, the gap in r²SCAN+rVV10 is typically 20 to 40% too narrow, by our tests, and can be under half the real one."]}, "run_times": {"this_property": ["r²SCAN+rVV10 single point, 7 runs (5 atoms): from 7 s (75 k-points) to 16 s (25 k-points, cell with vacuum) on 4 vCPUs (Intel Xeon), summing to 63 s.", "r²SCAN+rVV10 relaxation in a fixed cell (5 atoms, 25 k-points, cell with vacuum, 3 steps): 10 s on 4 vCPUs (Intel Xeon).", "r²SCAN+rVV10 single point with band energies, 4 runs (5 atoms, 25 k-points, cell with vacuum): from 8 s (bands at 5 k-points) to 12 s (bands at 30 k-points) on 4 vCPUs (Intel Xeon), summing to 39 s.", "HSE06 single point with band energies, 2 runs (5 atoms): 16 s (100 k-points, bands at 4 k-points) and 28 s (36 k-points, bands at 2 k-points, cell with vacuum) on 16 vCPUs.", "r²SCAN+rVV10+SOC single point with band energies (5 atoms, 25 k-points, bands at 8 k-points, cell with vacuum): 39 s on 4 vCPUs (Intel Xeon).", "r²SCAN+rVV10+SOC single point with band energies (5 atoms, 25 k-points, with a search for the band edges over many further k-points, cell with vacuum): 5 s on 16 vCPUs (AMD EPYC).", "Together these used 23 vCPU-minutes."]}}